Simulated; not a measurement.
{"series": "Films of melt-quenched TiN between two crystals of RuAl(110)", "what_changes": "the film's thickness", "about": "These values are gathered from the members' own records, and the series may have further members that aren't given here. A pair of members is compared in the methods that have both. The methods disagree on it if two put it in opposite orders, each by more than any stated margin, and it's otherwise too close to tell if one is within that margin. Signs are counted likewise. A percentage is null where the mean size is within the margin. Agreement between methods doesn't show that they're right.", "quantities": [{"quantity": "the specific resistance at 300 K, in fΩ m²", "methods_and_checks": ["Landauer transmission at zero bias between perfect leads, by plane-wave DFT, with every method on one structure. The value is 1/G − (1/G₁ + 1/G₂)/2, where G₁ and G₂ are the ballistic conductances of the two leads alone. Each quenched film is another random sample. In our first ten, a film's three samples spanned a median 19% in resistance, and 5% (but up to 42%) in rigid work. So a difference of that size between members may be chance, however well the methods agree on it. This method missed its lab check. On sharp joins of 27 pairs of elemental metals, the main method differed from the resistances measured in cold, mostly sputtered multilayers by a factor of 1.8 on average, with 16 too high, and several off by over threefold. A magnet counted by a quarter of the sum of its two spins' resistances. Without the 4 pairs that mix most in those samples the mean factor was 1.6. Where two pairs' measurements differ by over 75%, it ordered them rightly 83% of the time. Through a layer of h-BN it was many orders of magnitude under the one measurement, whose transferred sheet may not have been in clean contact. We found no usable measurement for a conducting liner, a residue or a compound's join."], "members": [{"member": "about 5 Å of melt-quenched TiN", "note": "The film is disordered, apart from any layering: in its most ordered slice of 16 heavy atoms, the strongest Bragg peak off the normal has 0.79 of a lattice's amplitude, against 0.61 for random places. Of its 17 N atoms, the lower lead bonds to 3 and the upper to 3. So its formula is only what was put in, and its own metal has less N to itself than in bulk TiN. Other samples, in r²SCAN: 4.94 (0.34 J/m² higher) and 4.83 (0.71 J/m² higher).", "r²SCAN": 5.36, "PBEsol": 4.72, "LAK": 5.8}, {"member": "about 10 Å of melt-quenched TiN", "note": "The film is disordered, apart from any layering: in its most ordered slice of 16 heavy atoms, the strongest Bragg peak off the normal has 0.84 of a lattice's amplitude, against 0.69 for random places. Of its 34 N atoms, the lower lead bonds to 2 and the upper to 5. Other samples, in r²SCAN: 6.05 (0.02 J/m² higher) and 6.66 (0.25 J/m² higher).", "r²SCAN": 5.48, "PBEsol": 5.09, "LAK": 5.8}], "agreement": {"margin": 0.02, "all methods": {"on_each_member's_sign": {"agree": 2, "disagree": 0}, "on_each_pair's_order": {"agree": 0, "disagree": 0, "too_close_to_tell": 1}}, "PBEsol against r²SCAN": {"on_each_member's_sign": {"agree": 2, "disagree": 0}, "on_each_pair's_order": {"agree": 1, "disagree": 0}, "mean_difference": -0.515, "mean_absolute_difference_as_percent_of_the_mean_size": 9.5, "mean_absolute_difference_in_changes_between_members_as_percent_of_their_mean_size": 208.3}, "LAK against r²SCAN": {"on_each_member's_sign": {"agree": 2, "disagree": 0}, "on_each_pair's_order": {"agree": 0, "disagree": 0, "too_close_to_tell": 1}, "mean_difference": 0.38, "mean_absolute_difference_as_percent_of_the_mean_size": 7.0, "mean_absolute_difference_in_changes_between_members_as_percent_of_their_mean_size": 100.0}}}, {"quantity": "the least rigid work of separation that was found, in J/m²", "methods_and_checks": ["Plane-wave DFT, at 0 K, with the other methods as single points. Each quenched film is another random sample. In our first ten, a film's three samples spanned a median 19% in resistance, and 5% (but up to 42%) in rigid work. So a difference of that size between members may be chance, however well the methods agree on it. The stack is parted at the weakest rigid cut that was found, which may run through the film, along one of its faces or just inside a lead. The rigid work of separation leaves each half's atoms as they were. Works of adhesion missed our lab check, on 12 similar pairs, nearly all with Cu. Clean cells at 0 K differed from the measurements, most of which were made hot, by 99% of their size on average (10 too high)."], "members": [{"member": "about 5 Å of melt-quenched TiN", "note": "The film is disordered, apart from any layering: in its most ordered slice of 16 heavy atoms, the strongest Bragg peak off the normal has 0.79 of a lattice's amplitude, against 0.61 for random places. Of its 17 N atoms, the lower lead bonds to 3 and the upper to 3. So its formula is only what was put in, and its own metal has less N to itself than in bulk TiN. The cut parts the whole film cleanly from the lower lead. Other samples, in r²SCAN: 4.29 and 3.97.", "r²SCAN": 3.66, "PBEsol": 3.92, "RPBE": 3.02}, {"member": "about 10 Å of melt-quenched TiN", "note": "The film is disordered, apart from any layering: in its most ordered slice of 16 heavy atoms, the strongest Bragg peak off the normal has 0.84 of a lattice's amplitude, against 0.69 for random places. Of its 34 N atoms, the lower lead bonds to 2 and the upper to 5. The cut parts the whole film cleanly from the upper lead. Other samples, in r²SCAN: 3.32 and 3.34.", "r²SCAN": 4.2, "PBEsol": 4.47, "RPBE": 3.42}], "agreement": {"margin": 0.05, "all methods": {"on_each_member's_sign": {"agree": 2, "disagree": 0}, "on_each_pair's_order": {"agree": 1, "disagree": 0}}, "PBEsol against r²SCAN": {"on_each_member's_sign": {"agree": 2, "disagree": 0}, "on_each_pair's_order": {"agree": 1, "disagree": 0}, "mean_difference": 0.265, "mean_absolute_difference_as_percent_of_the_mean_size": 6.7, "mean_absolute_difference_in_changes_between_members_as_percent_of_their_mean_size": 1.9}, "RPBE against r²SCAN": {"on_each_member's_sign": {"agree": 2, "disagree": 0}, "on_each_pair's_order": {"agree": 1, "disagree": 0}, "mean_difference": -0.71, "mean_absolute_difference_as_percent_of_the_mean_size": 18.1, "mean_absolute_difference_in_changes_between_members_as_percent_of_their_mean_size": 25.9}}}]}